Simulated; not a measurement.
{"formula": "Ba3PdGa3", "space_group": "Cmcm", "property": "relaxed structure and formation energy", "method": {"name": "r²SCAN", "program": "dft", "known_error": "On alloys and other crystals with few anions or none in our tests, it missed measured formation enthalpies by 0.05 eV per atom and volumes by 1.5% on average. Its competing phases and elements may have used any of our builds. Put on one zero, their energies agreed within 0.13 meV per atom in nine of ten, but about one magnetic run in fifty ended in another state."}, "notes": ["The hull is built from a list of measured and predicted phases of these elements, in the same method. Most of those were relaxed by a learned potential and then loosely by DFT, which in a few left the potential's cell as it was.", "In our tests the cohesive energies of 22 transition metals missed by 0.4 eV per atom on average, and a compound carries its elements' errors in proportion.", "The states at the Fermi level are averaged over about 0.1 eV.", "A label such as Ba1 counts that element's sites, in the structure's order.", "The formation energy is relative to bcc Ba, fcc Pd (ferromagnetic in r²SCAN, unlike the real metal; the moments lower that metal by about 10 meV per Pd atom) and α-Ga.", "Our list of phases has no other structure of this formula, so none was compared."], "values": {"formation_energy_eV_per_atom": -0.489, "energy_above_hull_meV_per_atom": 92, "cohesive_energy_eV_per_atom": 3.16, "band_gap_eV": 0.0, "states_at_fermi_level_per_eV_per_atom": 0.65, "unenhanced_sommerfeld_coefficient_mJ_per_K2_per_mol_of_atoms": 1.54, "density_g_per_cm3": 5.8, "volume_Å3_per_atom": 29.75, "magnetic_order": "none", "dimensions_of_bonding": 3, "is_polar": false, "nearest_neighbours_Å": {"Ga–Ga": 2.48, "Pd–Ga": 2.74, "Ba–Pd": 3.08, "Ba–Ga": 3.41}, "neighbours": {"Ba1": "7 Ga (2 at 3.42, 4 at 3.55 and 1 at 3.56 Å), 2 Pd at 3.64 Å and 6 Ba (2 at 4.03 and 4 at 4.15 Å)", "Ba2": "1 Pd at 3.08 Å, 6 Ga at 3.41 to 3.90 Å and 5 Ba (2 at 3.77, 1 at 4.03 and 2 at 4.15 Å)", "Pd": "4 Ga at 2.74 Å and 4 Ba (2 at 3.08 and 2 at 3.64 Å)", "Ga1": "2 Ga at 2.77 Å (118° apart) and 7 Ba (4 at 3.41, 2 at 3.42 and 1 at 3.56 Å)", "Ga2": "2 Ga at 2.48 and 2.77 Å, 2 Pd at 2.74 Å and 6 Ba at 3.44 to 3.90 Å"}, "lowest_mixture_of_other_formulas": [{"formula": "BaPdGa", "space_group": "P2_13", "share_of_atoms": 0.429, "formation_energy_eV_per_atom": -0.705, "structure_is_from": "Alexandria"}, {"formula": "Ba8Ga7", "space_group": "P2_13", "share_of_atoms": 0.33, "formation_energy_eV_per_atom": -0.468, "structure_is_from": "the Materials Project"}, {"formula": "Ba5Ga6", "space_group": "P6_3/mcm", "share_of_atoms": 0.242, "formation_energy_eV_per_atom": -0.515, "structure_is_from": "the Materials Project"}], "energy_above_that_mixture_meV_per_atom": 92}, "structure": {"cell": {"a": 4.882, "b": 11.914, "c": 14.321}, "sites": [["Ba", "4c", 0, 0.0552, 0.25], ["Ba", "8f", 0, 0.2298, 0.5988], ["Pd", "4a", 0, 0, 0], ["Ga", "4c", 0, 0.3542, 0.25], ["Ga", "8f", 0, 0.4732, 0.0836]], "relaxed_in": "r²SCAN", "before_relaxation": {"source": "a calculated one from the Alexandria database", "space_group": "Cmcm", "cell": {"a": 4.846, "b": 12.033, "c": 14.61}, "sites": [["Ba", "4c", 0, 0.0415, 0.25], ["Ba", "8f", 0, 0.2431, 0.6006], ["Pd", "4a", 0, 0, 0], ["Ga", "4c", 0, 0.3402, 0.25], ["Ga", "8f", 0, 0.4606, 0.0808]]}}, "notes_on_the_results": {"notes": ["DFT reaches this structure both by itself and after a learned potential has taken the relaxation's first steps. No distortion of lower symmetry was looked for, except any that an order of spins or orbitals brings, so the crystal may be unstable against one.", "No lower state came from starting with parallel or opposed spins."]}, "run_times": {"relaxation_and_ground_state": ["The learned potential PET-MAD, first guess at the structure, which DFT may not use (14 atoms): 10 s on 4 vCPUs (AMD EPYC).", "r²SCAN single point, 4 runs (14 atoms): from 17 s (80 k-points, light settings) to 60 s (24 k-points, spin-polarised) on 4 vCPUs (Intel Xeon), summing to 2.5 min.", "r²SCAN single point, 8 runs: from 16 s (14 atoms, 80 k-points, spin-polarised, light settings) to 50 s (28 atoms, 48 k-points, spin-polarised, light settings) on 16 vCPUs, summing to 3.8 min.", "r²SCAN relaxation, 2 runs (14 atoms): 13 s (40 k-points, 5 steps) and 23 s (96 k-points, 6 steps) on 16 vCPUs (Intel Xeon).", "r²SCAN single point with band energies (14 atoms, 128 k-points, bands at 112 k-points): 28 s on 16 vCPUs (Intel Xeon).", "Together these used 88 vCPU-minutes."]}}